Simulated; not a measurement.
{"property": "capture of carriers at a defect's level", "host": "β-Ga₂O₃", "formula": "Ga2O3", "space_group": "C2/m", "defect": "Li on a site of Ga next to Sn on a site of Ga", "symbol": "Li_Ga–Sn_Ga", "level": "(+1/0)", "lies_on": "site 2 of Ga's 2 kinds (6 O at a mean 2.00 Å in the crystal) and site 2 of Ga's 2 kinds (6 O at a mean 2.00 Å in the crystal)", "method": "Every value is calculated by DFT, and not measured, in our plane-wave PAW DFT code. Each is under its method's name: the screened hybrid HSE06; DD-r²SCAN, which is r²SCAN with a share of 1/ε∞ = 0.265 of unscreened exact exchange; the middle-range hybrid HISS; or plain r²SCAN, whose gap is too narrow. The cell has 170 sites, on r²SCAN's lattice, with one mean-value k-point and smooth cutoffs centred on 510 eV (HSE06 and HISS) and 540 eV (DD-r²SCAN and r²SCAN). Each charge's start came from a search of many sites, shapes and spins in r²SCAN and HSE06, on an earlier build. HSE06 relaxed those starts. To find two states that a downhill path joins, one charge's structure is then given the other charge and relaxed. Each method relaxed both states at those spins, and followed each along the line through the minima, with closed shells kept unpolarised. Lower electronic states were searched for at both minima's structures, and not at the other points. The points take a looser SCF tolerance than the default, which moved a test's energy by under 0.2 meV. Where the carrier leaves its orbital on the defect, the difference of the two curves is extended as a straight line. Levels have Kumagai and Oba's correction (Phys. Rev. B 89, 195205), and count from that method's own band edges. The ions beyond the cell are added, as a second vibration that a point charge displaces, to the relaxation energies, Huang–Rhys factors, light, barriers and cross-sections. Cross-sections follow Alkauskas, Yan and Van de Walle (Phys. Rev. B 90, 075202), on each method's anharmonic curves. All take HSE06's electron–phonon coupling with the bands within 26 meV of the edge, uncorrected for the cell's charge, and a point charge's Sommerfeld factor at HSE06's harmonic mean mass. That analysis is by our own code. There is no spin–orbit coupling, dispersion term, vibrational entropy or narrowing of the gap by vibrations.", "lab_check": {"result": "This kind missed most of the marks that were set before it was compared with measurements. Only its levels passed. The figures are HSE06's, mostly for Si, Ge and GaN, and no gate oxide or silicon nitride was checked.", "levels": "Passed in HSE06 and DD-r²SCAN, and missed in the other two. 55 of 57 were found, and missed by 0.13 eV on average (10% of the gap), and by up to 0.67. DD-r²SCAN's missed by 0.13, HISS's by 0.18 and r²SCAN's by 0.28. Differences within a host missed by 0.14 eV, which is 90% of their mean size, though those over 0.2 eV had the right sign in 93% of pairs. The only three in oxides (Ga₂O₃ and ZnO) were all about 0.4 eV too shallow (34 to 71% of their depth). HSE06's gaps of GaN and AlN are 8% too narrow, and the other hybrids' 5 to 16% too wide. Oxides' gaps may be further off.", "relaxation_energies": "Missed. 20 were too large by 0.17 eV on average (53% of the measured mean), as an offset and not a factor, and the other hybrids' were larger still. In GaN about 0.07 eV of that comes from how the measured ones are defined. Changes within a host were good to 28%, and those over 0.1 eV had the right sign in 96% of pairs. Ten phonon energies were 37% too low, largely as they leave out the ions beyond the cell.", "light": "Missed. All 16 energies were too low, by 0.45 eV on average (17%; DD-r²SCAN's missed by 12% and HISS's by 11%) and by up to 1.3 in ZnO, though changes over 0.2 eV within a host all had the right sign. Ten widths in GaN were within 11% on average, but their order was unreliable.", "cross_sections": "Missed badly. 30 of 44 got a value. The 16 that release under three times their relaxation energy were off by a median factor of 10, and by up to 10⁵. The other 14 were off by a median factor of about 6,000, and by up to 10¹⁰ or more, nearly all too low, as were all 7 at attractive centres.", "barriers": "Missed. The cross-sections' own had a value for only 11, which missed by 0.02 eV on average, or as much as their size. Of the 16 classical barriers on the curves, 8 were under 0.1 eV, and the rest were 0.12 to 2.3 eV. So a high barrier or a small cross-section here doesn't show that the real capture is slow."}, "known_error": "A random sample, of 69 levels of 25 defects, was repeated in HSE06 in a cell about twice as large, at one k-point. In gaps over 2 eV the levels moved by 0.3% of the gap on average, the relaxation energies by 1.5% of their mean and the barriers by 5% of theirs. In narrower gaps those were 1.3%, 7% and 27%, the last mostly in a few cases. Cross-sections typically moved under twofold, but at worst by over 10⁵ (in Ge). By the later, fuller set of those repeats, about one in nine distances between the minima, and one in seven Huang–Rhys factors, moved by 10% or more. Searching 26 crossings in all coordinates changed their barriers by about 20% of their mean, and lowered 5 by over 0.1 eV. In a small cell, VASP's HSE06 repeated 172 sums of the two relaxation energies to 0.3% of their mean in the wider gaps, and to 0.5% in the narrower. In one more it ended in another electronic state, and was 55% higher. A barrier that rests on an extended curve is rough. Searching 61 defects again, with three times the random moves, found a lower state at 7 of their 183 stable charges (4%).", "definitions": "Q is the mass-weighted distance along the straight line from the higher charge's minimum (x = 0) to the lower's (x = 1). A charge's relaxation energy is its energy at the other's structure above its own minimum. Its phonon energy is from the cell's curvature along Q about that minimum, and its Huang–Rhys factor counts the phonons in its relaxation. A barrier on the curves is the least classical energy at which the two states meet, with the carrier at its band's edge. Tunnelling or a crossing off the line can make a real activation energy far lower, and a repulsive centre's field adds to it. Marcus's is (released − λ)²/4λ, for the mean relaxation energy λ, where the two are within twofold. A capture is inverted if it releases more than the final charge's relaxation energy. Light's energies are vertical ones, between the level and that band's edge. They're given where they lie in the gap and both charges keep the carrier on the defect, and don't show that it glows. A width is at half height, for a Gaussian. It takes one vibration along the line for all those in the cell, and so is narrower than they would give wherever soft and stiff ones both take part. A cross-section is for direct capture by many phonons alone, into one final structure, and is the coefficient over √(3kT/m), with the density-of-states mass. It leaves out capture through excited or hydrogen-like states, other vibrations, Auger capture and light, so a real one can be far larger. The carrier is taken to be in its band, though many oxides trap holes by themselves. A host's atom between the sites, with an empty site beside it, has sometimes just swung aside by about 1 Å, with its bonds whole. A small v is a vacancy.", "notes_with_values_in_HSE06_unless_they_name_another_method": ["In this host HSE06 traps a hole with no defect, about 0.24 eV from its band's edge. So a defect binds one only by as much as its level is deeper than that.", "Some of these results are doubtful; see the notes after them."], "band_gap_eV": {"HSE06": 4.21, "DD-r²SCAN": 5.54, "HISS": 5.39, "r²SCAN": 3.02}, "level_above_valence_band_eV": {"HSE06": 0.72, "DD-r²SCAN": 1.49, "HISS": 1.3, "r²SCAN": 0.0}, "distance_between_the_minima_u½Å": {"HSE06": 2.35, "DD-r²SCAN": 2.48, "HISS": 2.53, "r²SCAN": 1.69}, "longest_move_of_an_atom_Å": {"HSE06": 0.22, "DD-r²SCAN": 0.18, "HISS": 0.18, "r²SCAN": 0.14}, "part_of_each_relaxation_energy_from_ions_beyond_the_cell_eV": 0.3, "states": [{"charge": 1, "net_spin_μB": 2, "structure_in_HSE06": "One Sn lies on a 6-fold site of Ga, with 6 O at 1.96 to 2.13 Å. One Li lies on a 6-fold site of Ga, with 6 O at 1.96 to 2.16 Å. Those two atoms are 2.99 Å apart.", "relaxation_is_a_rough_one_from_an_extended_curve_in": "HSE06 and r²SCAN", "relaxation_energy_eV": {"HSE06": 1.01, "DD-r²SCAN": 1.19, "HISS": 1.27, "r²SCAN": 0.49}, "phonon_energy_meV": {"HSE06": 34, "DD-r²SCAN": 35, "HISS": 35, "r²SCAN": 25}, "Huang_Rhys_factor": {"HSE06": 25.0, "DD-r²SCAN": 30.0, "HISS": 31.0, "r²SCAN": 11.0}}, {"charge": 0, "net_spin_μB": 1, "structure_in_HSE06": "One Sn lies on a 6-fold site of Ga, with 6 O at 1.96 to 2.14 Å. One Li lies on a 6-fold site of Ga, with 6 O at 1.97 to 2.17 Å. Those two atoms are 2.97 Å apart.", "relaxation_energy_eV": {"HSE06": 1.13, "DD-r²SCAN": 1.34, "HISS": 1.41, "r²SCAN": 0.64}, "phonon_energy_meV": {"HSE06": 38, "DD-r²SCAN": 40, "HISS": 40, "r²SCAN": 30}, "Huang_Rhys_factor": {"HSE06": 26.0, "DD-r²SCAN": 30.0, "HISS": 31.0, "r²SCAN": 15.0}}], "electron_capture": {"reaction": "Li_Ga–Sn_Ga(+1) + e⁻ → Li_Ga–Sn_Ga(0)", "centre": "attractive", "energy_released_eV": {"HSE06": 3.49, "DD-r²SCAN": 4.05, "HISS": 4.09, "r²SCAN": 3.02}, "barrier_rests_on_an_extended_curve_in": "HSE06, DD-r²SCAN and HISS", "Marcus's_barrier_eV": {"HSE06": 1.36, "DD-r²SCAN": 1.53, "HISS": 1.42, "r²SCAN": "over 2.5"}, "emitted_light_eV": {"HSE06": 2.35, "DD-r²SCAN": 2.71, "HISS": 2.68, "r²SCAN": 2.38}, "its_width_at_0_K_eV": {"HSE06": 0.5, "DD-r²SCAN": 0.58, "HISS": 0.6, "r²SCAN": 0.46}, "absorbed_light_that_frees_the_carrier_eV": {"DD-r²SCAN": 5.24, "HISS": 5.36}, "doubts_on_the_cross_section": "In HSE06 the capture releases over three times its relaxation energy, where one vibration gives far too little, and other routes usually take over. An attractive centre often captures much faster through its hydrogen-like states.", "direct_multiphonon_cross_section_at_300_K_cm²": {"HSE06": "under 1e-24", "DD-r²SCAN": "under 1e-24", "HISS": "under 1e-24", "r²SCAN": "under 1e-24"}, "in_HSE06": {"coupling_eV_per_u½Å": 0.0085, "coupling_taken_at": "Li_Ga–Sn_Ga(+1)", "Sommerfeld_factor_at_300_K": 7.7}}, "hole_capture": {"reaction": "Li_Ga–Sn_Ga(0) + h⁺ → Li_Ga–Sn_Ga(+1)", "centre": "neutral", "energy_released_eV": {"HSE06": 0.72, "DD-r²SCAN": 1.49, "HISS": 1.3, "r²SCAN": 0.0}, "barrier_rests_on_an_extended_curve_in": "HSE06, DD-r²SCAN and r²SCAN", "barrier_on_the_curves_eV": {"HSE06": 0.02, "DD-r²SCAN": 0.02, "HISS": 0.0}, "Marcus's_barrier_eV": {"HSE06": 0.03, "DD-r²SCAN": 0.01, "HISS": 0.0, "r²SCAN": 0.14}, "emitted_light_eV": {"DD-r²SCAN": 0.3}, "absorbed_light_that_frees_the_carrier_eV": {"HSE06": 1.86, "DD-r²SCAN": 2.83, "HISS": 2.71, "r²SCAN": 0.64}, "direct_multiphonon_cross_section_at_300_K_cm²": {"HSE06": 1.5e-15, "DD-r²SCAN": 2.2e-15, "HISS": 3.8e-15, "r²SCAN": 1.4e-17}, "its_range_among_the_hybrids_in_decades": 0.4, "in_HSE06": {"coupling_eV_per_u½Å": 0.012, "coupling_taken_at": "Li_Ga–Sn_Ga(+1)", "Sommerfeld_factor_at_300_K": 1.0, "coefficient_at_300_K_cm³_per_s": 9.2e-09, "cross_section_cm²": {"150 K": 2.1e-15, "450 K": 1.2e-15}, "its_activation_energy_near_300_K_eV": -0.01}}, "agreement_between_methods": {"the_level_lies": {"in the gap's lower half": "HSE06, DD-r²SCAN and HISS", "outside the gap": "r²SCAN"}, "the_lower_barrier_on_the_curves_is": {"the hole's": "HSE06, DD-r²SCAN, HISS and r²SCAN"}, "the_electron's_capture_is": {"inverted": "HSE06, DD-r²SCAN, HISS and r²SCAN"}, "the_hole's_capture_is": {"not inverted": "HSE06 and r²SCAN", "inverted": "DD-r²SCAN and HISS"}, "range_of_λ_among_the_hybrids_as_percent_of_its_mean": 22}, "atoms_in_HSE06": {"orbital_that_takes_the_carrier": "By Löwdin's projections at x = 0.5 and one k-point, which can make like atoms differ, it has 63% on O10 (mostly p) and 14% on O11 (mostly p), and 3% on the half of the atoms that is furthest from the defect.", "bonds_and_near_distances_that_change_most_Å_from_+1_to_0": ["O10–O11 2.51 → 2.85", "O10–Li1 2.159 → 1.974", "Ga2–O10 1.910 → 1.797", "O1–Li1 1.965 → 2.077", "Ga1–O10 1.911 → 1.801", "O2–Li1 2.014 → 2.069", "O11–Ga3 1.987 → 1.936"], "columns": "atom | place at x = 0, in Å from the defect's middle | move to x = 1, in Å | moments at x = 0 and 1, in μB | Bader charges likewise", "nearest_atoms": ["Sn1 | -0.07 1.49 -0.05 | 0.00 0.00 0.00 | 0.00 0.00 | 2.61 2.61", "Li1 | 0.07 -1.49 0.05 | -0.14 0.01 -0.01 | 0.01 0.01 | 0.90 0.90", "O1 | 1.92 -1.51 0.72 | -0.03 0.00 0.01 | 0.00 0.00 | -1.36 -1.36", "O2 | 0.33 0.01 -1.27 | 0.06 0.03 -0.02 | 0.01 0.00 | -1.34 -1.34", "O3 | -2.08 1.54 -0.40 | 0.01 -0.02 -0.01 | 0.00 0.00 | -1.34 -1.34", "O4 | 0.25 3.11 -1.24 | 0.01 0.00 0.00 | 0.00 0.00 | -1.33 -1.34", "O5 | -0.20 0.09 1.44 | -0.01 0.01 0.01 | 0.00 0.00 | -1.35 -1.35", "O6 | 1.89 1.57 0.63 | 0.00 0.01 0.00 | 0.00 0.00 | -1.35 -1.35", "O7 | -0.24 3.08 1.37 | 0.00 0.01 0.00 | 0.00 0.00 | -1.34 -1.35", "O8 | 0.28 -3.13 -1.30 | 0.00 0.01 0.00 | 0.85 0.84 | -0.77 -0.77", "O9 | -0.20 -3.16 1.36 | -0.01 -0.01 0.03 | 0.01 0.01 | -1.35 -1.35", "O10 | -2.06 -1.51 -0.32 | 0.07 -0.02 -0.11 | 0.74 0.03 | -0.83 -1.33", "O11 | -2.51 -1.51 2.15 | -0.04 0.00 0.22 | 0.16 0.00 | -1.25 -1.34", "Ga1 | -3.11 0.04 -0.69 | 0.10 -0.11 0.00 | 0.01 0.00 | 1.98 1.97", "Ga2 | -3.05 -3.10 -0.68 | 0.09 0.08 0.01 | 0.01 0.00 | 1.97 1.97", "Ga3 | -4.49 -1.51 2.04 | 0.03 0.00 0.00 | 0.00 0.00 | 2.05 2.05"]}, "curves_in_HSE06": {"columns": "x | Q in u½Å | the cell's energy in eV above its own minimum, of Li_Ga–Sn_Ga(+1) | of Li_Ga–Sn_Ga(0). Brackets mark a point that the curve leaves out, as one charge's electrons are changing their state there or before it, and a dash one that wasn't obtained.", "points": ["-1.74 | -4.11 | 2.619 | –", "-1.30 | -3.07 | 1.413 | –", "-0.87 | -2.04 | 0.609 | (2.068)", "-0.43 | -1.02 | 0.148 | (1.411)", "0.00 | 0.00 | 0.000 | 0.836", "0.25 | 0.59 | 0.048 | 0.502", "0.75 | 1.77 | 0.403 | 0.059", "1.00 | 2.35 | (0.668) | 0.000", "1.39 | 3.27 | (0.956) | 0.146", "1.78 | 4.19 | – | 0.608", "2.18 | 5.13 | – | 1.409", "2.58 | 6.08 | – | 2.611"]}, "host_crystal": {"primitive_cell_Å": ["0.0000 3.0398 0.0000", "-1.3888 0.0000 5.6410", "6.1283 -1.5199 0.0022"], "supercell_matrix": [[-2, -2, -1], [-4, 1, 0], [1, -1, -2]], "nearest_image_Å": 12.6, "means_over_directions_in_r²SCAN": {"optical_permittivity": 3.78, "static_permittivity": 11.0, "mean_longitudinal_optical_phonon_meV": 80}, "masses_of_one_band_and_valley_in_HSE06": {"electron": {"density_of_states": 0.27, "harmonic_mean": 0.27}, "hole": {"density_of_states": 3.7, "harmonic_mean": 3.6}}}, "notes_on_the_results": {"notes_with_values_in_HSE06_unless_they_name_another_method": ["This Li_Ga–Sn_Ga(+1) lies 0.28 eV above the lowest that was found at that charge, which lies on site 1 of Ga's 2 kinds (4 O at a mean 1.84 Å in the crystal) and site 2 of Ga's 2 kinds (6 O at a mean 2.00 Å in the crystal). The level between the two charges' lowest states, which needs a change of site, is at 1.01 eV from the valence band's edge.", "In r²SCAN the level lies outside the gap, so one of the two charges would give up its carrier to a band."]}, "run_times": ["HSE06 relaxation and search for lower electronic states in our DFT code, 4 runs (170 atoms): 29 to 48 s each on one H100.", "HSE06 in our DFT code: both charges' relaxations, the points of both curves, and the searches for lower electronic states (170 atoms): 313 s on one H100.", "HSE06 relaxation of the perfect supercell, and band edges in the primitive cell, in our DFT code (170 atoms): 19 s on one H200.", "HSE06 electron–phonon couplings with the band edges in our DFT code (170 atoms): 233 s on one H100.", "DD-r²SCAN in our DFT code: both charges' relaxations, the points of both curves, and the searches for lower electronic states (170 atoms): 443 s on one H100.", "DD-r²SCAN relaxation of the perfect supercell, and band edges in the primitive cell, in our DFT code (170 atoms): 17 s on one H200.", "HISS in our DFT code: both charges' relaxations, the points of both curves, and the searches for lower electronic states (170 atoms): 435 s on one H100.", "HISS relaxation of the perfect supercell, and band edges in the primitive cell, in our DFT code (170 atoms): 51 s on one H200.", "r²SCAN in our DFT code: both charges' relaxations, the points of both curves, and the searches for lower electronic states (170 atoms): 1,139 s on 32 vCPUs (Intel Xeon 6975P-C).", "r²SCAN relaxation of the perfect supercell, and band edges in the primitive cell, in our DFT code (170 atoms): 20 s on 32 vCPUs (AMD EPYC)."]}